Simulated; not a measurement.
{"formula": "GeO2", "space_group": "I-4m2", "property": "refractive index and optical absorption", "method": {"name": "r²SCAN by independent particles, moved to HSE06's gap, without excitons, local fields, phonons or spin–orbit coupling", "program": "dft", "known_error": "In our tests on 54 crystals with direct gaps over 1.2 eV, it missed the refractive index measured below the gap by 3% on average, while Abbe numbers were about a quarter too high, and absorption near the edge was often only half the measured."}, "notes": ["The remaining notes are on the crystal's structure and ground state.", "The gap in r²SCAN is typically 20 to 30% too narrow, by our tests."], "values": {"refractive_index_at_long_wavelengths": 1.56, "electronic_permittivity": 2.44, "refractive_index_at_589_nm": 1.58, "refractive_index_at_589_nm_by_polarisation": {"across c": 1.58, "along c": 1.59}, "birefringence_at_long_wavelengths": 0.01, "birefringence_at_589_nm": 0.01, "abbe_number": 51, "onset_of_direct_absorption_at_1_per_μm_eV": 6.21, "onset_above_band_gap_eV": 0.47, "onset_of_direct_absorption_at_10_per_μm_eV": 6.46, "direct_absorption_at_589_nm_per_μm": 0, "efficiency_of_an_ideal_solar_cell_0.5_μm_thick_by_direct_absorption_percent": 0.0}, "measured": ["Measured on GeO2 (P42/mnm): electronic permittivity 4.1 (in the basal plane).", "Measured on GeO2 (amorphous): refractive index 1.607 (at 589 nm).", "Measured on GeO2 (P3221): refractive index 1.695 (single crystal, at 589 nm, in the basal plane, polarizing microscope).", "Measured on GeO2 (α-quartz type, P3121): refractive index 1.735 (along c).", "Measured on GeO2 (quartz type, P3121): refractive index 1.724 (single crystal, at 589 nm, along c).", "Measured on GeO2 (quartz type, P3121): refractive index 1.697 (single crystal, at 589 nm, in the basal plane).", "Measured on GeO2 (hexagonal, P3121): size of the birefringence 0.04."], "structure": {"cell": {"a": 9.017, "c": 5.05}, "sites": [["Ge", "8g", 0.175, 0.175, 0], ["O", "8h", 0.1937, 0.6937, 0.25], ["O", "8i", 0.1967, 0, 0.1439]], "relaxed_in": "r²SCAN", "starting_structure": "a calculated one from the Alexandria database"}, "ground_state": {"method": "r²SCAN", "program": "dft", "energy_above_hull_meV_per_atom": 86, "magnetic_order": "none"}, "notes_on_the_results": {"notes": ["Every transition is moved up by 1.23 eV, which makes the least direct gap 5.74 eV, as in HSE06. That is also its band gap.", "The transition across r²SCAN's least direct gap, at Γ, is forbidden or nearly so: its Kane energy 2|p|²/m is under 0.01 eV. The first transition at that point whose mean Kane energy is 1 eV or more lies 0.50 eV higher.", "Direct absorption that is under 1 per μm, but can still matter in a thick piece, begins at the least direct gap of 5.74 eV.", "The polarisations' onsets lie close together: their spread, from where one reaches 1 per μm to where all do, is 0.06 eV.", "Up to 13 eV, the mean ε₂, smoothed by 0.1 eV, has peaks of 2.0 at 7.8 eV and 3.0 at 11.9 eV.", "The onsets share the error of HSE06's gap. In our tests on crystals other than halides to which it gave 4 to 6 eV, HSE06 missed 14 measured band gaps by 0.4 eV on average, nearly always too narrow, and 28 edges of absorption by as much, either way.", "The remaining notes are on the crystal's structure and ground state.", "The crystal's relaxation began in space group I-4 with 12 atoms in the primitive cell, and ended within 0.03 Å of the higher symmetry of space group I-4m2.", "The crystal lies 86 meV per atom above another structure of this formula, one from the Materials Project in space group P4_2/mnm."]}, "run_times": {"this_property": ["HSE06 single point with band energies (12 atoms, 24 k-points, bands at 1 k-point): 18 s on 16 vCPUs (AMD EPYC).", "r²SCAN single point with independent-particle optics, 2 runs (12 atoms, 81 k-points): 14 s (1 k-point for the optics, 26 empty bands) and 2.2 min (42 empty bands, k·p interpolation between the k-points) on 4 vCPUs (AMD EPYC).", "Together these used 14 vCPU-minutes."]}}